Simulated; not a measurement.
{"formula": "Gd2TiO5", "space_group": "Pnma", "property": "dielectric response", "method": {"name": "PBEsol perturbation theory, at 0 K, in its magnetic order", "program": "dft", "known_error": "In our tests of PBEsol on magnetic insulators, nearly all with a U, the electronic permittivity was typically 17% above the measured one (17 crystals, whose mean errors ran from 5 to 40%), and the static one typically 15% off, mostly too high, and at worst by about 43% (19, many measured at room temperature)."}, "notes": ["The indices and the reflectance, at normal incidence, hold well below the gap and above the vibrations, and the polarisability is by Clausius and Mossotti's relation. A single permittivity is a mean over directions, and the single index and the reflectance follow from the mean electronic permittivity. The principal indices are listed lowest first, and the birefringence is their spread.", "Tensors have x along a and y in the plane of a and b, and a Born tensor is that of the atom at its site's listed position, with a row for each direction of the field. An element's sites are numbered in the structure's order.", "The listed frequencies are harmonic, at Γ and transverse, with each degenerate set given once. Stability away from Γ wasn't calculated.", "The remaining notes are on the crystal's structure and ground state.", "In a wide-gap oxide of Ti, V, Nb, Ta, Mo or W, the gap in r²SCAN is typically 0 to 15% below the measured edge of absorption, by our tests.", "r²SCAN can choose the wrong magnetic order, or give one to a crystal that really has none."], "caution": "The crystal's structure or ground state is in some doubt; see the notes after the results.", "values": {"static_permittivity": 17.0, "electronic_permittivity": 4.79, "ionic_permittivity": 12.2, "refractive_index": 2.19, "principal_refractive_indices": [2.165, 2.194, 2.208], "birefringence": 0.043, "reflectance_below_the_gap": 0.139, "electronic_polarisability_Å3_per_formula_unit": 14.5, "static_permittivity_tensor": [[14.7, 0, 0], [0, 19.8, 0], [0, 0, 16.3]], "electronic_permittivity_tensor": [[4.69, 0, 0], [0, 4.87, 0], [0, 0, 4.82]], "born_charges_e": [{"site": "Gd1", "mean": 4.18, "tensor": [[4.37, 0, -0.05], [0, 4.0, 0], [-0.47, 0, 4.17]]}, {"site": "Gd2", "mean": 3.89, "tensor": [[3.94, 0, 0.35], [0, 4.02, 0], [-0.01, 0, 3.71]]}, {"site": "Ti", "mean": 4.54, "tensor": [[3.71, 0, 0.19], [0, 5.18, 0], [0.52, 0, 4.72]]}, {"site": "O1", "mean": -2.27, "tensor": [[-3.69, 0, -0.85], [0, -1.86, 0], [-0.89, 0, -1.27]]}, {"site": "O2", "mean": -2.65, "tensor": [[-1.89, 0, -0.08], [0, -2.33, 0], [-0.27, 0, -3.74]]}, {"site": "O3", "mean": -2.62, "tensor": [[-2.26, 0, 0.29], [0, -2.52, 0], [0.35, 0, -3.08]]}, {"site": "O4", "mean": -2.52, "tensor": [[-1.6, 0, -0.05], [0, -4.06, 0], [0.11, 0, -1.89]]}, {"site": "O5", "mean": -2.54, "tensor": [[-2.57, 0, -0.12], [0, -2.43, 0], [-0.45, 0, -2.62]]}], "infrared_active_frequencies_cm-1": [85, 96, 105, 110, 113, 135, 158, 164, 185, 193, 218, 225, 237, 257, 263, 280, 302, 309, 310, 314, 326, 341, 382, 383, 438, 445, 446, 473, 493, 522, 550, 578, 605, 673, 689, 802, 838], "permittivity_that_each_adds": [0.12, 0.02, 0.0, 0.1, 0.13, 0.1, 0.16, 0.08, 0.41, 0.83, 0.01, 1.38, 0.49, 2.08, 0.04, 0.51, 0.78, 0.02, 0.01, 2.54, 0.01, 0.02, 0.22, 0.29, 0.37, 0.18, 0.1, 0.06, 0.0, 0.0, 0.52, 0.17, 0.25, 0.0, 0.01, 0.15, 0.01], "other_optical_frequencies_cm-1": [70, 72, 75, 81, 82, 84, 99, 103, 104, 108, 124, 138, 154, 155, 155, 162, 166, 185, 206, 228, 231, 238, 252, 254, 259, 275, 282, 289, 303, 304, 318, 342, 346, 355, 362, 364, 372, 375, 413, 416, 429, 437, 444, 447, 459, 490, 492, 550, 578, 583, 584, 643, 649, 684, 779, 816], "highest_polar_longitudinal_frequency_cm-1": 860}, "structure": {"cell": {"a": 10.485, "b": 3.744, "c": 11.337}, "sites": [["Gd", "4c", 0.1118, 0.25, 0.2222], ["Gd", "4c", 0.1368, 0.25, 0.5562], ["Ti", "4c", 0.1769, 0.25, 0.8792], ["O", "4c", 0.0121, 0.25, 0.8448], ["O", "4c", 0.224, 0.25, 0.0405], ["O", "4c", 0.26, 0.25, 0.73], ["O", "4c", 0.2653, 0.25, 0.3819], ["O", "4c", 0.4932, 0.25, 0.1046]], "relaxed_in": "r²SCAN", "starting_structure": "a calculated one from the Materials Project"}, "ground_state": {"method": "r²SCAN", "program": "dft", "energy_above_hull_meV_per_atom": 0, "magnetic_order": "antiferromagnetic", "kind_of_order_is_decided_in_this_method": false}, "notes_on_the_results": {"notes": ["Perturbation theory here doesn't take r²SCAN with spin, so the crystal was relaxed again in PBEsol. These results are for that crystal, and the structure that is given is the one from which it began. The new cell is 1.9% smaller, and its gap on the k-mesh is 3.22 eV.", "Of the 12.2 that the ions add to the mean permittivity, 2.54 comes from the vibration at 314 cm⁻¹ (kinetic energy 84% O and 12% Ti), 2.08 from that at 257 cm⁻¹ (91% O) and 1.38 from that at 225 cm⁻¹ (47% O, 29% Gd and 24% Ti). The lowest vibration that adds 0.1 or more is at 85 cm⁻¹ (86% Gd and 11% O), and adds 0.12. The polar vibrations' mean frequency, weighted by what each adds and taken over inverse squares, is 243 cm⁻¹.", "The lowest optical vibration's kinetic energy is 64% Gd, 19% Ti and 17% O, and the highest one's 76% O and 24% Ti.", "The structure's symmetry forbids piezoelectricity.", "The remaining notes are on the crystal's structure and ground state.", "Learned potentials relaxed some other structures of this formula and put them higher, and DFT didn't calculate them, so one may still be lower.", "The magnetic order is undecided, since the lowest states are too close to rank with confidence.", "The gap depends on the order: in r²SCAN and on the same k-points, another state, with a net moment of 3.5 μB per formula unit, has a gap that is 0.05 eV narrower."]}, "run_times": {"this_property": ["PBEsol single point (32 atoms, 24 k-points, spin-polarised): 1.8 min on 4 vCPUs (AMD EPYC).", "PBEsol single point (32 atoms, 90 k-points, spin-polarised): 47 s on 16 vCPUs (AMD EPYC).", "PBEsol relaxation (32 atoms, 24 k-points, spin-polarised, 7 steps): 4.0 min on 16 vCPUs (Intel Xeon).", "PBEsol single point with band energies, 2 runs (32 atoms, 90 k-points, spin-polarised): 2.2 min (bands at 63 k-points) and 2.5 min (bands at 20 k-points) on 16 vCPUs.", "PBEsol DFPT Γ-point phonons, permittivity and Born charges with their ground state (32 atoms, 24 k-points, 128-point k-mesh for the field's response in a reduced basis, spin-polarised): 65 min on 16 vCPUs (AMD EPYC).", "Together these used 20 vCPU-hours."]}}